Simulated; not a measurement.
{"material": "amorphous HfTiO₄ on 4H-SiC", "family": "amorphous insulators on GaN and silicon carbide", "design": {"channel": "4H-SiC", "host": "Hf", "guest": "Ti", "share": 0.5, "nitrogen": 0}, "what": "one cell of amorphous HfTiO₄", "formula": "Hf17Ti17O68", "method": "Quenched from the melt with the learned potential PET-MAD, which also gave the vibrations, and relaxed with its cell in r²SCAN (our DFT code). The gap with vibrations is from one snapshot, so its difference from the gap at rest is noisy. A gap is at Γ. It passes over one filled level for every 20 anions, and up to as many empty ones that are spread over fewer than ten atoms. The optical permittivity is from r²SCAN in VASP.", "check_against_measurements": {"summary": "Barriers for holes were compared with 18 photoemission values from three groups, mostly of simple oxides on GaN. A change of insulator within one group's values was 0.63 eV off, against 1.03 eV for predicting no change, but among the metal oxides alone it was hardly better than predicting no change. Barriers for electrons failed the same check (1.6 eV off, no better than no change), and oxynitrides, the interface's own dipole and the other properties are unchecked.", "properties": {"barrier for holes": {"bar": "missed, with an error in a change of 0.63 eV, where 0.5 was allowed and predicting no change gives 1.03", "least_change_taken_as_resolved": "0.65 eV"}}, "failed": {"barrier for electrons": "an error in a change of 1.63 eV, against a bar of 0.50 and 1.60 for predicting no change"}}, "known_limit": "Against 12 measured cases on GaN and SiC, ten of this method's conduction edges were within about 0.8 eV, as often high as low. MgO's was about 3 eV too low, and that of an oxide of Al and Ti 1.5 eV too high. So a change in the barrier for electrons between insulators was no better than predicting none.", "caveats": ["By our own rule, a cell is partly crystallised if its cations' strongest Bragg peak is over half a perfect crystal's. Glassy ones have 0.15 to 0.4 of it, and some lie between.", "The hybrid's gaps of these glasses can miss those of real films by about 2 eV either way. Silica's is 9.9 eV against a measured 8.9 (Afanas'ev and Stesmans, 2000), and MgO's barriers on GaN are 2.3 eV for holes and 0.1 for electrons, against a measured 1.2 and 2.8 (Supardan and colleagues, 2019)."], "quench_ps": 13.8, "partly_crystallised": false, "density_g_cm3": 6.201, "optical_permittivity_zz": 4.388, "gap_ev": {"r2scan": 3.611, "hse06": 4.793, "dielectric_dependent_pbe0": 5.349, "dielectric_dependent_pbe0_with_vibrations": 5.184}, "cations": {"Hf": {"anions_around": 6.471, "median_bond_angstrom": 2.11}, "Ti": {"anions_around": 5.353, "median_bond_angstrom": 1.915}}, "largest_force_left_ev_angstrom": 0.041, "structure_from_learned_potential": {"lattice_angstrom": [[10.993, 0.0, 0.0], [0.0, 10.993, 0.0], [0.0, 0.0, 10.993]], "sites_fractional": [["O", 0.0501, 0.7615, 0.744], ["O", 0.5996, 0.4834, 0.4808], ["O", 0.8855, 0.455, 0.8198], ["O", 0.7821, 0.7488, 0.133], ["Ti", 0.3804, 0.5114, 0.7549], ["O", 0.6189, 0.7614, 0.4771], ["O", 0.3684, 0.5089, 0.3911], ["O", 0.0781, 0.1284, 0.6694], ["O", 0.4389, 0.2884, 0.4048], ["Ti", 0.1151, 0.4542, 0.1844], ["Hf", 0.6067, 0.0448, 0.8243], ["Hf", 0.3272, 0.3782, 0.0238], ["O", 0.0663, 0.3129, 0.5004], ["O", 0.2709, 0.9779, 0.0919], ["Hf", 0.2584, 0.3621, 0.432], ["O", 0.0002, 0.7194, 0.2664], ["O", 0.6145, 0.2239, 0.9346], ["Hf", 0.743, 0.8289, 0.598], ["Ti", 0.9629, 0.3722, 0.6163], ["O", 0.7563, 0.3792, 0.0338], ["O", 0.9577, 0.8936, 0.0776], ["O", 0.8739, 0.2508, 0.6798], ["O", 0.6676, 0.3914, 0.7285], ["O", 0.6882, 0.9423, 0.9881], ["Hf", 0.3581, 0.8549, 0.2081], ["O", 0.1087, 0.7382, 0.0392], ["Hf", 0.463, 0.1427, 0.5306], ["Ti", 0.9729, 0.2022, 0.091], ["O", 0.2626, 0.1062, 0.8282], ["O", 0.0158, 0.5511, 0.6188], ["O", 0.3872, 0.7605, 0.0526], ["O", 0.8743, 0.9588, 0.6268], ["O", 0.53, 0.1442, 0.6938], ["O", 0.855, 0.7633, 0.4403], ["Ti", 0.307, 0.9872, 0.9307], ["Hf", 0.5301, 0.4291, 0.316], ["O", 0.1001, 0.1247, 0.1455], ["Hf", 0.0273, 0.8654, 0.3823], ["Ti", 0.8285, 0.437, 0.1825], ["Ti", 0.951, 0.7102, 0.1091], ["Ti", 0.2846, 0.8696, 0.4733], ["O", 0.3748, 0.9885, 0.5302], ["Hf", 0.0897, 0.1181, 0.4852], ["O", 0.2695, 0.4918, 0.6174], ["O", 0.9964, 0.9953, 0.8607], ["Ti", 0.0417, 0.4058, 0.892], ["Ti", 0.5884, 0.0152, 0.2813], ["Hf", 0.9233, 0.6311, 0.7824], ["Ti", 0.5615, 0.8166, 0.0093], ["O", 0.9046, 0.7337, 0.9238], ["O", 0.9549, 0.3313, 0.2069], ["O", 0.9655, 0.533, 0.1014], ["O", 0.3904, 0.7741, 0.367], ["O", 0.8378, 0.4624, 0.5339], ["O", 0.2256, 0.1709, 0.3809], ["O", 0.1352, 0.9392, 0.5224], ["O", 0.5097, 0.5747, 0.6633], ["O", 0.3244, 0.7379, 0.5715], ["O", 0.9732, 0.0378, 0.3802], ["O", 0.7718, 0.6626, 0.6755], ["O", 0.8161, 0.5651, 0.2985], ["O", 0.2361, 0.5407, 0.1071], ["Ti", 0.6191, 0.2802, 0.0937], ["Hf", 0.9563, 0.5949, 0.4297], ["O", 0.4884, 0.3837, 0.1321], ["Ti", 0.6813, 0.5069, 0.6216], ["O", 0.3538, 0.2009, 0.0512], ["O", 0.9427, 0.2582, 0.9308], ["O", 0.6903, 0.3582, 0.2498], ["O", 0.3933, 0.5257, 0.9299], ["O", 0.6055, 0.1391, 0.1774], ["O", 0.1339, 0.3518, 0.0247], ["O", 0.552, 0.8467, 0.1984], ["O", 0.1992, 0.8848, 0.3099], ["O", 0.4681, 0.9487, 0.9123], ["O", 0.2415, 0.3397, 0.2326], ["O", 0.6383, 0.9082, 0.7133], ["O", 0.7782, 0.1099, 0.8171], ["O", 0.0944, 0.495, 0.3465], ["O", 0.6067, 0.6995, 0.9325], ["Hf", 0.7718, 0.2954, 0.8512], ["Ti", 0.9258, 0.0734, 0.731], ["O", 0.2986, 0.2424, 0.5885], ["O", 0.218, 0.8561, 0.8837], ["O", 0.32, 0.3473, 0.8271], ["O", 0.0951, 0.5606, 0.8674], ["Hf", 0.4665, 0.6449, 0.4778], ["O", 0.2975, 0.6551, 0.7815], ["Hf", 0.2605, 0.6664, 0.9631], ["Hf", 0.1721, 0.6541, 0.6419], ["Ti", 0.2257, 0.2346, 0.7361], ["Hf", 0.7035, 0.7327, 0.299], ["O", 0.4109, 0.0234, 0.2707], ["O", 0.5643, 0.6121, 0.2947], ["O", 0.5996, 0.0698, 0.4336], ["O", 0.0944, 0.7153, 0.4819], ["Hf", 0.2717, 0.1384, 0.1991], ["O", 0.7443, 0.9315, 0.2721], ["O", 0.8415, 0.1104, 0.1084], ["Ti", 0.8045, 0.9455, 0.1082], ["Ti", 0.042, 0.8466, 0.9068], ["O", 0.0926, 0.347, 0.7467]]}, "structure_after_r2scan": {"lattice_angstrom": [[10.924, 0.091, -0.076], [0.091, 11.077, -0.042], [-0.076, -0.042, 10.925]], "sites_fractional": [["O", 0.0485, 0.756, 0.7443], ["O", 0.6005, 0.4905, 0.48], ["O", 0.8834, 0.4538, 0.8191], ["O", 0.7804, 0.752, 0.132], ["Ti", 0.385, 0.5079, 0.7559], ["O", 0.6166, 0.7642, 0.4752], ["O", 0.3679, 0.5122, 0.3888], ["O", 0.0785, 0.1291, 0.6688], ["O", 0.4423, 0.2943, 0.4123], ["Ti", 0.1177, 0.4534, 0.1863], ["Hf", 0.6058, 0.0451, 0.826], ["Hf", 0.3299, 0.378, 0.0202], ["O", 0.066, 0.3128, 0.4983], ["O", 0.2741, 0.9802, 0.0888], ["Hf", 0.262, 0.3663, 0.4379], ["O", 0.9997, 0.7207, 0.2663], ["O", 0.6148, 0.2238, 0.9346], ["Hf", 0.7417, 0.829, 0.5966], ["Ti", 0.962, 0.3707, 0.6152], ["O", 0.7562, 0.3783, 0.033], ["O", 0.9575, 0.8924, 0.0779], ["O", 0.8727, 0.2511, 0.6784], ["O", 0.6631, 0.3908, 0.7271], ["O", 0.6854, 0.9435, 0.9898], ["Hf", 0.3573, 0.8569, 0.2092], ["O", 0.1088, 0.7365, 0.0394], ["Hf", 0.4606, 0.1414, 0.5302], ["Ti", 0.9702, 0.2026, 0.091], ["O", 0.2612, 0.1053, 0.8351], ["O", 0.016, 0.5489, 0.6171], ["O", 0.3876, 0.7608, 0.0526], ["O", 0.8745, 0.9583, 0.6215], ["O", 0.5262, 0.1439, 0.6948], ["O", 0.8526, 0.7646, 0.4383], ["Ti", 0.3052, 0.9776, 0.9264], ["Hf", 0.5299, 0.4321, 0.3153], ["O", 0.1011, 0.1256, 0.1417], ["Hf", 0.0242, 0.8684, 0.3827], ["Ti", 0.8282, 0.4377, 0.1813], ["Ti", 0.9491, 0.7088, 0.1088], ["Ti", 0.2841, 0.8699, 0.4768], ["O", 0.3753, 0.9871, 0.5344], ["Hf", 0.0946, 0.1205, 0.4832], ["O", 0.2706, 0.4879, 0.6114], ["O", 0.9955, 0.9918, 0.8573], ["Ti", 0.0401, 0.405, 0.895], ["Ti", 0.5901, 0.0172, 0.2828], ["Hf", 0.9235, 0.6278, 0.7826], ["Ti", 0.5617, 0.8158, 0.0089], ["O", 0.9026, 0.7331, 0.9227], ["O", 0.9577, 0.3333, 0.2062], ["O", 0.9654, 0.5329, 0.0995], ["O", 0.3904, 0.7766, 0.3687], ["O", 0.8352, 0.4627, 0.5352], ["O", 0.2334, 0.1692, 0.3826], ["O", 0.134, 0.9407, 0.523], ["O", 0.509, 0.5767, 0.6647], ["O", 0.3232, 0.7368, 0.5733], ["O", 0.9776, 0.0428, 0.3759], ["O", 0.7712, 0.6642, 0.6746], ["O", 0.8157, 0.5675, 0.2962], ["O", 0.2393, 0.5371, 0.1049], ["Ti", 0.6206, 0.2802, 0.0949], ["Hf", 0.9545, 0.5976, 0.4299], ["O", 0.4909, 0.3877, 0.1317], ["Ti", 0.6819, 0.5084, 0.6234], ["O", 0.3612, 0.2063, 0.0591], ["O", 0.9432, 0.2567, 0.9299], ["O", 0.6934, 0.3599, 0.2508], ["O", 0.4004, 0.5243, 0.9293], ["O", 0.6048, 0.1424, 0.1817], ["O", 0.1372, 0.3503, 0.0247], ["O", 0.5531, 0.8471, 0.2006], ["O", 0.197, 0.8839, 0.3097], ["O", 0.4681, 0.9439, 0.9067], ["O", 0.2394, 0.3405, 0.2393], ["O", 0.6408, 0.9094, 0.7147], ["O", 0.7772, 0.1101, 0.813], ["O", 0.0937, 0.4992, 0.3472], ["O", 0.6079, 0.6984, 0.9319], ["Hf", 0.7699, 0.2946, 0.8481], ["Ti", 0.9252, 0.0721, 0.7273], ["O", 0.2958, 0.2391, 0.5915], ["O", 0.2162, 0.8483, 0.8812], ["O", 0.3215, 0.346, 0.8268], ["O", 0.0943, 0.5571, 0.8698], ["Hf", 0.4654, 0.6463, 0.4775], ["O", 0.2958, 0.6479, 0.7814], ["Hf", 0.2614, 0.6632, 0.964], ["Hf", 0.1718, 0.6507, 0.6392], ["Ti", 0.2239, 0.2316, 0.7387], ["Hf", 0.6993, 0.7338, 0.297], ["O", 0.4115, 0.0236, 0.2715], ["O", 0.5629, 0.6122, 0.2923], ["O", 0.601, 0.068, 0.4373], ["O", 0.0909, 0.7176, 0.4835], ["Hf", 0.2734, 0.1404, 0.1983], ["O", 0.7472, 0.9339, 0.2733], ["O", 0.8388, 0.1123, 0.1081], ["Ti", 0.8046, 0.9478, 0.1099], ["Ti", 0.0393, 0.8434, 0.9069], ["O", 0.0917, 0.3466, 0.7482]]}, "run_times": ["r²SCAN and HSE06 on the channel's crystal in our DFT code (8 atoms): 8 s on 16 vCPUs (Intel Xeon).", "melt, quench and vibrations of the glass with PET-MAD, 6 runs (102 atoms): 2,140 to 2,190 s each on 4 vCPUs (AMD EPYC).", "r²SCAN relaxation of the glass in our DFT code, 6 runs (102 atoms): 198 to 529 s each on 16 vCPUs (AMD EPYC, Intel Xeon).", "levels of the glass in our DFT code, once with HSE06 and twice with dielectric-dependent PBE0, 6 runs (102 atoms): 435 to 1,007 s each on 16 vCPUs (AMD EPYC, Intel Xeon).", "melt and quench of the insulator on the channel with PET-MAD, 10 runs (276 atoms): 799 to 1,924 s each on 16 vCPUs (AMD EPYC, Intel Xeon).", "r²SCAN relaxation of the stack in our DFT code, 10 runs (372 atoms): 193 to 363 s each on 16 vCPUs (AMD EPYC, Intel Xeon)."]}